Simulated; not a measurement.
{"formula": "CaMn2Cl6", "space_group": "C2/m", "property": "effective masses", "method": {"name": "r²SCAN+U+rVV10 without spin–orbit coupling or phonons, as the bare bands' conductivity masses, averaged over each edge's carriers at 300 K", "program": "The DFT code and BoltzTraP2 26.3.1", "known_error": "We have no test on magnets, whose masses depend strongly on the functional and the U."}, "notes": ["A carrier's mass is the harmonic mean over directions.", "The distance to the next band is the least at one k-point, among the states within 0.1 eV of the edge.", "A density-of-states mass is that of one band with both spins which would hold as many carriers.", "The moments are held in their order, which a real crystal may have lost at 300 K. Another order, even of nearly the same energy, can halve or double a heavy mass.", "These masses can depend strongly on the U, and with the same U two codes differed by a quarter in one of our tests. Real carriers in such a crystal may hop as small polarons, which are left out.", "Coordinates of k are in the reciprocal axes of the conventional cell.", "The remaining notes are on the crystal's structure and ground state.", "In our tests on five chlorides and bromides, the gap in r²SCAN with a U was up to 1.5 eV too narrow.", "r²SCAN+U+rVV10 can choose the wrong magnetic order, or give one to a crystal that really has none."], "caution": "The crystal's structure or ground state is in some doubt; see the notes after the results.", "structure": {"cell": {"a": 19.034, "b": 3.836, "c": 5.97, "beta": 89.86}, "sites": [["Ca", "2a", 0, 0, 0], ["Mn", "4i", 0.3337, 0, 0.5013], ["Cl", "4i", 0.1172, 0, 0.2647], ["Cl", "4i", 0.2209, 0, 0.7278], ["Cl", "4i", 0.442, 0, 0.2553]], "relaxed_in": "r²SCAN+U+rVV10 (U = 1.7 eV on Mn)", "starting_structure": "a calculated one from the Alexandria database"}, "values": {"electron_mass_mₑ": 1.9, "electron_masses_by_direction_mₑ": {"along b": 0.8, "at 22° from [101]": 4.6, "at 33° from [10−1]": 12}, "electron_density_of_states_mass_mₑ": 1.7, "effective_density_of_conduction_states_at_300_K_per_cm3": 5.7e+19, "conduction_bottom_at": "zone-boundary point k = (1, 0, 0)", "distance_to_the_next_conduction_band_of_its_spin_eV": 0.18, "distance_to_the_conduction_bottom_of_the_other_spin_eV": 0.26, "hole_mass_mₑ": 2.3, "hole_masses_by_direction_mₑ": {"along b": 0.81, "at 19° from [101]": 15, "at 36° from [10−1]": 42}, "hole_density_of_states_mass_mₑ": 4.5, "effective_density_of_valence_states_at_300_K_per_cm3": 2.4e+20, "valence_top_at": "zone-boundary point k = (0, 0, 0.5)", "distance_to_the_next_valence_band_of_its_spin_eV": 0.0, "distance_to_the_valence_top_of_the_other_spin_eV": 0.92}, "ground_state": {"method": "r²SCAN+U+rVV10", "program": "dft", "energy_above_hull_meV_per_atom": 20, "magnetic_order": "ferromagnetic", "kind_of_order_is_decided_in_this_method": false}, "notes_on_the_results": {"notes": ["The remaining notes are on the crystal's structure and ground state.", "The crystal's relaxation moved far from the starting structure.", "The magnetic order is undecided, since an order that lay near or below parallel spins in rougher runs has no final run on this structure."]}, "run_times": {"this_property": ["r²SCAN+U+rVV10 single point with band energies, 5 runs (9 atoms, 192 k-points, spin-polarised): from 9 s (bands at 133 k-points) to 44 s (bands at 320 k-points) on 16 vCPUs, summing to 2.4 min.", "BoltzTraP2, band interpolation and Boltzmann transport (9 atoms, 8 bands, 657 irreducible k-points): 11 s on 4 vCPUs (AMD EPYC).", "Together these used 38 vCPU-minutes."]}}